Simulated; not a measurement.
{"formula": "Li3SmSb2", "space_group": "P-3m1", "property": "point defect", "of": {"defect": "Mg on Li's site", "site": ["Li", "2d", "1/3", "2/3", 0.1463]}, "method": {"name": "HSE06 supercell at one k-point, with the atoms held where r²SCAN left them after a search in PBEsol, and corrected for its size", "program": "VASP 6.6.1, with our DFT code for the band gap and the permittivities, and pydefect 0.10.1 for the correction", "known_error": "Twenty donors' levels were 0.13 eV from measured ones on average, but the eight deeper than 0.1 eV were 0.3 off and the worst 1.2; those tests had no host whose gap r²SCAN closes."}, "notes": ["The remaining notes are on the crystal's structure and ground state.", "Sm is calculated as trivalent, with its 4f electrons held in the core, so their moment and levels are left out. Its PAW file is pslibrary's, regenerated with an added f projector that was set by agreement with VASP.", "The ground state's values with spin–orbit coupling are our DFT code's without it, plus the changes that VASP finds in r²SCAN, since our DFT code can't add it with our PAW files that hold 4f electrons in the core."], "caution": "Some of these results are doubtful; see the notes after them.", "structure": {"cell": {"a": 4.567, "c": 7.279}, "sites": [["Li", "1a", 0, 0, 0], ["Li", "2d", "1/3", "2/3", 0.1463], ["Sm", "1b", 0, 0, 0.5], ["Sb", "2d", "1/3", "2/3", 0.7526]], "relaxed_in": "r²SCAN", "starting_structure": "a calculated one from the Materials Project"}, "values": {"stable_charges": [1, 0], "transition_levels": [{"charges": "+1/0", "above_valence_band_eV": 0.07, "below_conduction_band_eV": 0.0, "kind": "shallow donor"}]}, "ground_state": {"method": "r²SCAN", "program": "our DFT code", "energy_above_hull_meV_per_atom": 0, "magnetic_order_without_4f_moments": "none"}, "notes_on_the_results": {"notes": ["Charges from +1 to −1 were calculated, in a supercell of 54 atoms whose images lie 10.7 Å apart. There, at one mean-value k-point, away from Γ, VASP relaxed eleven defect structures with PBEsol, and then, with r²SCAN, the best at each charge that the defect held. A relaxation stops, often at its first step in the second functional, once it is predicted to gain under 4 meV more in the first or 8 meV in the second, and that gain is counted. One that runs out of steps may have up to 50 meV left. The size correction (after Kumagai and Oba) uses a static permittivity of 26 to 29 by axis, from our DFT code's perturbation theory with r²SCAN. That functional gives this crystal next to no gap, so the permittivity is a rough one, from a coarse k-mesh that avoids the points of high symmetry, and with the response to a field in HSE06. Of two sites it is on the one that is lowest at a charge of +1, by 0.04 eV in PBEsol. Its other charges were started only there, and on another site its levels may differ.", "VASP then ran HSE06 on two of the defect's structures and on the perfect cell, with the atoms held. Those are the states that were stable in r²SCAN or might become so, and the hybrid hasn't tested any other charge. The valence-band top is the perfect cell's highest level, moved by r²SCAN's step from its k-point to the true top, and the gap of 0.1 eV is HSE06's by our DFT code. Spin–orbit coupling is left out, and may narrow that gap by up to a few tenths of an eV. The 4f electrons of Sm are held in the core, so any band edge, level or trapping that they would bring is left out.", "As the Fermi level rises through the gap, the defect's charge goes from +1 to 0. (+1/0) is shallow: no deeper state of its electron was found, and a hydrogen-like model with a calculated band mass of 0.29 free-electron masses binds it by under 0.01 eV. No negative state was found to be stable in the gap.", "Counting from the valence-band top, the study from r²SCAN's energies, in the same gap, has (+1/0) shallow, under 0.01 eV from the conduction-band bottom by a hydrogen-like model.", "At a charge of +1, it has 4 Sb at 2.76 to 2.86 Å and 3 Li at 2.98 Å, where Li had 4 Sb at 2.74 to 2.87 Å and 3 Li at 2.84 Å.", "In HSE06 some of the charge is in a band at a charge of 0, so that state is left out.", "At a charge of −1 the extra electrons spread widely from each of the search's usual starting structures that settled in PBEsol, whose conduction band lies too low. So four distorted starting structures were relaxed again at a k-point where that band lies 0.12 eV higher. None gave a settled structure with those electrons localised in the gap. A DX centre isn't ruled out.", "These further numbers aren't settled. A state at a charge of 0 isn't counted, since some of the charge is in a band. If it is counted, then by HSE06's own states, at +1 and 0, (+1/0) lies 0.17 eV inside the conduction band. The energy of so spread an electron depends on the cell. At its one k-point, the perfect crystal's lowest empty level lies 0.41 eV above the conduction-band bottom, and the electron gains up to 0.11 eV by exchange with itself.", "With so narrow a gap in r²SCAN the bands are far from parabolic, so the band mass is rough, and so is a shallow level's depth. Only the nearest neighbours are listed, so longer bonds may be left out.", "A shallow level's depth isn't the hybrid's own, since the model takes its mass and permittivity from the study in r²SCAN. The level (+1/0) lies so near the valence-band top that the charge +1 may not be stable.", "In r²SCAN the crystal's bands meet or nearly do, so its step to the valence-band top is rough.", "The remaining notes are on the crystal's structure and ground state.", "The ground state's bands, in r²SCAN, touch or overlap only slightly, and that functional can close a real gap."]}, "run_times": {"this_property": ["Our DFT code, r²SCAN single point, 2 runs (6 atoms): 6 s (100 k-points) and 9 s (320 k-points) on 4 vCPUs (Intel Xeon).", "Our DFT code, HSE06 single point (6 atoms, 144 k-points): 17 s on 16 vCPUs (AMD EPYC).", "Our DFT code, r²SCAN single point with band energies (6 atoms, 196 k-points, bands at 4 k-points): 7 s on 4 vCPUs (Intel Xeon).", "Our DFT code, r²SCAN DFPT permittivity and Born charges with their ground state, stopped by an error (6 atoms, 75 k-points): 41 s on 16 vCPUs (Intel Xeon).", "Our DFT code, HSE06 DFPT permittivity and Born charges with their ground state (6 atoms, 75 k-points): 8.2 min on 16 vCPUs (AMD EPYC).", "Our DFT code, r²SCAN DFPT Γ-point phonons with their ground state (6 atoms, 75 k-points): 5.8 min on 4 vCPUs (Intel Xeon).", "pydefect, finite-size charge corrections, 11 runs: 1 to 3 s each on 4 vCPUs, summing to 27 s.", "Its runs, timed or not, include those on the perfect crystal, and the semilocal search for the defect's structures."]}}